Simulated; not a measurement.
{"formula": "BiIn2S4", "space_group": "P4/nnc", "property": "lattice thermal conductivity", "of": {"temperature_K": 300}, "method": {"name": "the phonons' Boltzmann equation with three-phonon, four-phonon and isotope scattering, and wave-like tunnelling between branches, on forces from r²SCAN+rVV10", "program": "The DFT code, phono3py 4.13 and FourPhonon 1.3, with our own scripts for the force constants", "known_error": "In our test of r²SCAN near 300 K on 44 crystals that are bonded in three dimensions, it lay typically 13% above single crystals' measured values and 50% above polycrystals', and one in ten was off by a factor of 2."}, "notes": ["The crystal is taken as perfectly ordered, and any mixing of its elements on one kind of site, as in a solid solution, would usually lower the conductivity, and greatly if their masses differ widely.", "The conductivity is a mean over directions, for the perfect lattice as it is at 0 K, whether or not that survives to this temperature.", "The force constants were fitted to the forces in 50 randomly displaced supercells, with Born charges found by perturbation theory with r²SCAN.", "The strongest bonds set the cubic forces' share, which says little of a loosely held atom.", "The carriers' medians are weighted by the heat that each mode carries, and that of the free path needn't be the product of the other two. These medians follow whichever modes still carry the heat, so more scattering can raise them.", "Branches are counted from the lowest at each wavevector.", "The phonons' mesh has 245 wavevectors, and a listed mode's share of the heat is that of all its equivalent wavevectors together. The modes nearest Γ also stand for the longer waves that the mesh misses, so their shares, and those of the lowest frequencies, depend on the mesh.", "Tunnelling between branches is in the conductivity, and is left out of the shares of the heat and of the medians.", "The grains' walls are taken to scatter every phonon. The values by axis within one grain have the bulk crystal's tunnelling.", "An element's sites are numbered in the order in which the structure lists them.", "Wavevectors q are in the reciprocal axes of the conventional cell.", "The vibrations are calculated without spin–orbit coupling, which can shift them with such heavy atoms.", "The remaining notes are on the crystal's structure and ground state.", "Without spin–orbit coupling, the gap in r²SCAN+rVV10 of a compound of Pb, Bi or Po can be far wider than the real one, as it is in PbTe and Bi₂Te₃.", "With spin–orbit coupling a gap in r²SCAN+rVV10 is usually too narrow, so it needn't be nearer the real one than the gap without."], "values": {"conductivity_W_per_m_K": 2.2, "conductivity_by_axis_W_per_m_K": {"a": 1.8, "b": 1.8, "c": 2.9}, "isotopically_pure_conductivity_W_per_m_K": 2.2, "conductivity_in_100_nm_grains_W_per_m_K": 1.6, "conductivity_by_axis_within_one_100_nm_grain_W_per_m_K": {"a": 1.3, "b": 1.3, "c": 2.1}, "frequency_below_which_heat_is_carried_in_100_nm_grains_cm-1": {"50%": 45, "90%": 120}, "percent_of_heat_by_the_lowest_three_branches_in_100_nm_grains": 37, "lattice_thermal_diffusivity_mm2_per_s": 1.5, "isochoric_heat_capacity_MJ_per_m3_K": 1.42, "heat_carriers": {"median_free_path_nm": 24, "median_speed_km_per_s": 1.6, "median_lifetime_ps": 16, "percent_of_heat_capacity_that_carries_half_the_heat": 1.7}, "frequency_below_which_heat_is_carried_cm-1": {"50%": 29, "90%": 98}, "percent_of_heat_by_frequency_cm-1": {"0 to 20": 27, "20 to 40": 29, "40 to 60": 15, "60 to 80": 6, "80 to 100": 15, "100 to 120": 1, "120 to 140": 4, "over 140": 3}, "percent_of_heat_by_branch": {"1": 19, "2": 17, "3": 17, "4": 2, "5": 4, "6": 2, "7 to 84": 41}, "modes_that_carry_the_most_heat": [{"branch": 2, "at": "q = (1/7, 0, 1/5)", "equivalent_wavevectors": 8, "frequency_cm-1": 18, "speed_km_per_s": 2.0, "lifetime_ps": 73, "percent_of_heat": 4.3}, {"branch": 3, "at": "q = (1/7, 0, 0)", "equivalent_wavevectors": 4, "frequency_cm-1": 19, "speed_km_per_s": 2.8, "lifetime_ps": 59, "percent_of_heat": 4.3}, {"branch": 3, "at": "q = (0, 0, 1/5)", "equivalent_wavevectors": 2, "frequency_cm-1": 21, "speed_km_per_s": 3.7, "lifetime_ps": 68, "percent_of_heat": 3.1}, {"branch": 1, "at": "q = (1/7, 1/7, 1/5)", "equivalent_wavevectors": 8, "frequency_cm-1": 20, "speed_km_per_s": 1.9, "lifetime_ps": 62, "percent_of_heat": 3.0}, {"branch": 3, "at": "q = (1/7, 0, 2/5)", "equivalent_wavevectors": 8, "frequency_cm-1": 22, "speed_km_per_s": 2.1, "lifetime_ps": 51, "percent_of_heat": 2.5}, {"branch": 1, "at": "q = (1/7, 0, 0)", "equivalent_wavevectors": 4, "frequency_cm-1": 8, "speed_km_per_s": 1.3, "lifetime_ps": 150, "percent_of_heat": 2.2}, {"branch": 3, "at": "q = (1/7, 1/7, 0)", "equivalent_wavevectors": 4, "frequency_cm-1": 23, "speed_km_per_s": 2.4, "lifetime_ps": 44, "percent_of_heat": 1.9}, {"branch": 1, "at": "q = (1/7, 0, 1/5)", "equivalent_wavevectors": 8, "frequency_cm-1": 11, "speed_km_per_s": 1.3, "lifetime_ps": 76, "percent_of_heat": 1.8}], "heat_capacity_weighted_anharmonic_linewidth_percent_of_frequency": 3.2, "cubic_forces_at_classical_thermal_displacements_percent_of_harmonic": 19, "four_phonon_percent_of_heat_carrying_phonons_scattering": 13, "tunnelling_percent_of_conductivity": 8}, "structure": {"origin_choice": 2, "cell": {"a": 7.565, "c": 13.199}, "sites": [["Bi", "4e", 0.25, 0.25, 0.1284], ["In", "4c", 0.25, 0.75, 0.75], ["In", "4d", 0.25, 0.75, 0], ["S", "16k", 0.0797, 0.5724, 0.6256]], "relaxed_in": "r²SCAN+rVV10", "starting_structure": "a guess, made by putting other elements into another crystal's structure, and relaxing or resizing it with learned potentials"}, "ground_state": {"method": "r²SCAN+rVV10", "program": "dft", "energy_above_hull_meV_per_atom": 41, "magnetic_order": "none"}, "notes_on_the_results": {"notes": ["The conductivity would be 15% higher without four-phonon scattering, and unchanged in the relaxation-time approximation.", "Our own correction for the longest sound waves, which phono3py's mesh samples poorly, gives 10% of the conductivity.", "Tunnelling isn't calculated again for the mean values without four-phonon scattering, with one isotope of each element and in grains, but is held at 0.18 W/(m K).", "By the fitted force constants, the lowest optical mode at Γ is 26 cm⁻¹, moving the atoms mostly perpendicular to c, with 46% of its kinetic energy on Bi, 37% on In (32% on In1) and 17% on S; and the lowest mode of the waves that double the cell, at Z, is 16 cm⁻¹, moving the atoms mostly perpendicular to c, with 40% of its kinetic energy on Bi, 40% on In (23% on In1 and 16% on In2) and 20% on S. Under 40 cm⁻¹ the fit can be off by tens of cm⁻¹, and can hide a weak instability.", "A separate calculation of its harmonic spectrum, by frozen waves, found no imaginary mode at its own wavevectors."]}, "run_times": {"this_property": ["Drawing of randomly displaced supercells: 2 s on 4 vCPUs (AMD EPYC).", "r²SCAN+rVV10 single point, 54 runs: from 16 s (84 atoms, 4 k-points) to 93 s (140 atoms, 2×2×2 k-mesh) on 16 vCPUs, summing to 33 min.", "r²SCAN DFPT permittivity and Born charges with their ground state (28 atoms, 18 k-points, further k-points of its own for the field's response): 45 s on 16 vCPUs (AMD EPYC).", "phono3py and FourPhonon, phonon Boltzmann transport with three-phonon scattering and randomly sampled four-phonon processes, after a fit of force constants to given forces (28 atoms, 245 three-phonon q-points): 4.1 min on 16 vCPUs (AMD EPYC).", "Together these used 10 vCPU-hours."]}}